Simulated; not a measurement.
{"formula": "Ca2AgF6", "space_group": "P-1", "property": "lattice thermal conductivity", "of": {"temperature_K": 300}, "method": {"name": "the phonons' Boltzmann equation with three-phonon, four-phonon and isotope scattering but none by spins, and wave-like tunnelling between branches, on forces from r²SCAN", "program": "The DFT code, phono3py 4.13 and FourPhonon 1.3, with our own scripts for the force constants", "known_error": "In our test of r²SCAN near 300 K on 7 crystals with such strongly damped phonons, it was typically a factor of 1.4 from the measured value, and mostly too low. None of those was a metal or a magnet, or held hydrogen."}, "notes": ["The crystal is taken as perfectly ordered, and any mixing of its elements on one kind of site, as in a solid solution, would usually lower the conductivity, and greatly if their masses differ widely.", "The conductivity is a mean over directions, for the perfect lattice as it is at 0 K, whether or not that survives to this temperature.", "The force constants were fitted to the forces in 40 randomly displaced supercells, with Born charges found by perturbation theory with PBEsol+U, on the crystal as relaxed in that, with a U of 5 eV on Ag.", "The forces are those of the ferromagnetic state that was calculated, at 0 K. Heat that the spins carry is left out, and so is their scattering of phonons. That scattering would lower the lattice's part, above all where the spins are disordered. In our test at 300 K, MnF₂, MnO and MnTe, and NiO and Fe₂O₃ with a U, came out at 0.7 to 1.4 times their measured conductivities, but Cr₂O₃ at 3.4 times.", "The strongest bonds set the cubic forces' share, which says little of a loosely held atom.", "The carriers' medians are weighted by the heat that each mode carries, and that of the free path needn't be the product of the other two. These medians follow whichever modes still carry the heat, so more scattering can raise them.", "Branches are counted from the lowest at each wavevector.", "The phonons' mesh has 1,053 wavevectors, and a listed mode's share of the heat is that of all its equivalent wavevectors together. The modes nearest Γ also stand for the longer waves that the mesh misses, so their shares, and those of the lowest frequencies, depend on the mesh.", "Tunnelling between branches is in the conductivity, and is left out of the shares of the heat and of the medians.", "An element's sites are numbered in the order in which the structure lists them.", "The heat capacity and the diffusivity too are the vibrations' alone.", "Wavevectors q are in the reciprocal axes of the conventional cell.", "The remaining notes are on the crystal's structure and ground state.", "r²SCAN can choose the wrong magnetic order, or give one to a crystal that really has none."], "caution": "Some of these results are doubtful; see the notes after them.", "structure": {"cell": {"a": 3.901, "b": 5.453, "c": 6.442, "alpha": 108.82, "beta": 106.23, "gamma": 94.37}, "sites": [["Ag", "1a", 0, 0, 0], ["Ca", "2i", 0.3256, 0.3341, 0.6652], ["F", "2i", 0.1615, 0.4628, 0.3456], ["F", "2i", 0.1889, 0.9513, 0.3291], ["F", "2i", 0.4539, 0.2563, 0.0134]], "relaxed_in": "r²SCAN", "starting_structure": "a calculated one from the Alexandria database"}, "values": {"conductivity_W_per_m_K": 2.9, "conductivity_by_axis_W_per_m_K": {"a": 2.7, "b": 2.8, "c": 3.4}, "principal_conductivities_W_per_m_K": [2.3, 2.8, 3.6], "isotopically_pure_conductivity_W_per_m_K": 2.9, "conductivity_in_100_nm_grains_W_per_m_K": 2.4, "conductivity_by_axis_within_one_100_nm_grain_W_per_m_K": {"a": 2.3, "b": 2.4, "c": 2.7}, "frequency_below_which_heat_is_carried_in_100_nm_grains_cm-1": {"50%": 72, "90%": 259}, "percent_of_heat_by_the_lowest_three_branches_in_100_nm_grains": 66, "lattice_thermal_diffusivity_mm2_per_s": 1.1, "isochoric_heat_capacity_MJ_per_m3_K": 2.69, "heat_carriers": {"median_free_path_nm": 13, "median_speed_km_per_s": 2.7, "median_lifetime_ps": 4.1, "percent_of_heat_capacity_that_carries_half_the_heat": 0.98}, "frequency_below_which_heat_is_carried_cm-1": {"50%": 61, "90%": 233}, "percent_of_heat_by_frequency_cm-1": {"0 to 50": 39, "50 to 100": 33, "100 to 150": 9, "150 to 200": 6, "200 to 250": 5, "250 to 300": 4, "over 300": 5}, "percent_of_heat_by_branch": {"1": 17, "2": 35, "3": 21, "4": 3, "5": 2, "6": 2, "7 to 27": 20}, "modes_that_carry_the_most_heat": [{"branch": 2, "at": "q = (0, 0, 1/9)", "equivalent_wavevectors": 2, "frequency_cm-1": 22, "speed_km_per_s": 3.4, "lifetime_ps": 58, "percent_of_heat": 3.0}, {"branch": 3, "at": "q = (0, 0, 1/9)", "equivalent_wavevectors": 2, "frequency_cm-1": 35, "speed_km_per_s": 5.3, "lifetime_ps": 17, "percent_of_heat": 2.2}, {"branch": 3, "at": "q = (0, 1/9, −1/9)", "equivalent_wavevectors": 2, "frequency_cm-1": 45, "speed_km_per_s": 5.6, "lifetime_ps": 10, "percent_of_heat": 1.7}, {"branch": 3, "at": "q = (0, 1/9, 0)", "equivalent_wavevectors": 2, "frequency_cm-1": 38, "speed_km_per_s": 5.2, "lifetime_ps": 11, "percent_of_heat": 1.6}, {"branch": 3, "at": "q = (1/13, 0, 0)", "equivalent_wavevectors": 2, "frequency_cm-1": 37, "speed_km_per_s": 5.2, "lifetime_ps": 11, "percent_of_heat": 1.5}, {"branch": 2, "at": "q = (0, 1/9, −1/9)", "equivalent_wavevectors": 2, "frequency_cm-1": 23, "speed_km_per_s": 3.0, "lifetime_ps": 31, "percent_of_heat": 1.5}, {"branch": 2, "at": "q = (1/13, 0, 0)", "equivalent_wavevectors": 2, "frequency_cm-1": 20, "speed_km_per_s": 3.3, "lifetime_ps": 25, "percent_of_heat": 1.3}, {"branch": 2, "at": "q = (0, 1/9, 0)", "equivalent_wavevectors": 2, "frequency_cm-1": 21, "speed_km_per_s": 2.9, "lifetime_ps": 30, "percent_of_heat": 1.3}], "heat_capacity_weighted_anharmonic_linewidth_percent_of_frequency": 4.8, "cubic_forces_at_classical_thermal_displacements_percent_of_harmonic": 22, "four_phonon_percent_of_heat_carrying_phonons_scattering": 10, "tunnelling_percent_of_conductivity": 19}, "ground_state": {"method": "r²SCAN", "program": "dft", "energy_above_hull_meV_per_atom": 39, "magnetic_order": "ferromagnetic"}, "notes_on_the_results": {"notes": ["The direction of the lowest principal value lies 40° from the normal to a and c.", "The conductivity would be 9% higher without four-phonon scattering, and 1% lower in the relaxation-time approximation.", "Our own correction for the longest sound waves, which phono3py's mesh samples poorly, gives 10% of the conductivity.", "The grains' walls are taken to scatter every phonon. The conductivity in grains includes 0.53 W/(m K) of tunnelling, which was calculated again with the walls' scattering added to the modes' widths. The values by axis within one grain include tunnelling.", "Tunnelling isn't calculated again for the mean values without four-phonon scattering and with one isotope of each element, but is held at 0.53 W/(m K).", "By the fitted force constants, the lowest optical mode at Γ is 107 cm⁻¹, with 56% of its kinetic energy on Ag, 28% on Ca and 17% on F (13% on F1); and the lowest mode of the waves that double the cell, at q = (0, 1/2, 0), is 66 cm⁻¹, moving the atoms mostly along a, with 76% of its kinetic energy on Ag and 24% on F (12% on F2 and 12% on F3). A mode can be low because its atoms are heavy, so these shares needn't show which atom is held most loosely.", "At 300 K its phonons are strongly damped. Heat then also shifts their frequencies, which is left out, and can change the value by a third or more.", "A separate calculation of its harmonic spectrum, by frozen waves, found no imaginary mode at its own wavevectors.", "The remaining notes are on the crystal's structure and ground state.", "The crystal's relaxation began in space group Immm with 9 atoms in the primitive cell, and didn't keep that symmetry.", "Without a U, the gap in r²SCAN of a compound with moments on an open d shell can be several times too narrow."]}, "run_times": {"this_property": ["Drawing of randomly displaced supercells: 2 s on 4 vCPUs (Intel Xeon).", "r²SCAN single point, 44 runs (spin-polarised): from 32 s (108 atoms, 4 k-points) to 8.9 min (180 atoms, 12 k-points) on 16 vCPUs (AMD EPYC), summing to 58 min.", "PBEsol+U single point, 3 runs (spin-polarised): from 11 s (9 atoms, 360 k-points) to 18 s (36 atoms, 24 k-points) on 16 vCPUs (AMD EPYC), summing to 42 s.", "PBEsol+U search for the lowest filling of the orbitals (36 atoms, 8 k-points, spin-polarised, light settings): 5.2 min on 4 vCPUs (AMD EPYC).", "PBEsol+U relaxation, 2 runs (36 atoms, spin-polarised): 42 s (24 k-points, 7 steps) and 56 s (80 k-points, 2 steps) on 16 vCPUs (AMD EPYC).", "PBEsol+U single point with band energies, 3 runs (9 atoms, 360 k-points, spin-polarised): from 12 s (bands at 15 k-points) to 16 s (bands at 282 k-points) on 16 vCPUs (AMD EPYC), summing to 42 s.", "PBEsol+U DFPT permittivity and Born charges with their ground state (9 atoms, 140 k-points, further k-points of its own for the field's response, spin-polarised): 28 s on 16 vCPUs (AMD EPYC).", "phono3py and FourPhonon, phonon Boltzmann transport with three-phonon scattering and randomly sampled four-phonon processes, after a fit of force constants to given forces (9 atoms, 1,053 three-phonon q-points): 7.5 min on 16 vCPUs (AMD EPYC).", "Together these used 19 vCPU-hours."]}}